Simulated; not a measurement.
{"title": "The residual resistivity of NiSi2 (fluorite) with P on sites of Si, 12.1 for each 100 of all its sites, which is 18% of its Si sites", "composition, at.%": {"Ni": 33.3, "Si": 54.6, "P": 12.1}, "the perfect crystal": "NiSi2 (fluorite), Fm-3m (225)", "series": ["The residual resistivity of NiSi2 (fluorite) with P on sites of Si", "The residual resistivity of NiSi2 (fluorite) with defects, about 12 for each 100 of all the crystal's sites", "The residual resistivity of silicides with P on sites of Si, about 12 for each 100 of all the crystal's sites"], "method": "The Kubo–Greenwood formula, summed by our own script on the levels and velocities of plane-wave PAW DFT in VASP 6.6.1, in r²SCAN, PBEsol and LDA, all on structures that PBEsol relaxed at 400 eV on 2×2×2 k-points. Each method has one self-consistent run on each cell, on 8 other inequivalent k-points, at 400 eV, with a Gaussian smearing of 0.1 eV and the PBE PAW datasets Si, P and Ni. These cells have no spin, since PBEsol, begun with parallel moments, had kept none over 0.15 μB by the end of its relaxation, though its iterations can lose weak ones. A periodic cell conducts perfectly by itself, so each one's conductivity, as a mean over directions, was summed with an added scattering rate η of 0.1 to 0.5 eV (a Lorentzian's half width), and fitted to 1/(ρ + aη) + cη. The result is the cells' mean ρ, and the extrapolation is our own. The atoms are at rest, so it leaves out phonons, as well as grain boundaries, surfaces, spin–orbit coupling and localisation beyond the cell.", "structures found by": "Three supercells of different shapes each had 69 Ni and 138 Si sites. In each, 25 random Si atoms were replaced by P. Each cell was shaken and relaxed on the learned potential PET-MAD, and PBEsol then relaxed its atoms and its cell. The disorder is frozen in, and wasn't annealed. We didn't calculate whether the crystal would hold so much, or would hold it in this form, so a real film may instead have other defects, clusters or a second phase.", "our tests": "We compared about 680 of our results with about 3 defects for each 100 sites, in PBEsol, with the dilute limit by another method and program, which they needn't match exactly. In hosts with ample carriers, about 530 defects with no spin gave a median of 0.99 times that limit, with four fifths between 0.78 and 1.22 times, and all between 0.3 and 2.5. Another 70 weak scatterers, whose limit is under 5 µΩ·cm, gave 0.8 to 2.3 times, and 34 that were run with spin 0.2 to 1.9. In semimetals and other hosts with few carriers, 46 gave 0.1 to 3.3 times. That leaves out the cases that we call unresolved and ten whose guests lay in another place, and no larger amount was compared. The functionals share these errors, so their spread is no bound on them.", "lab check": "This method narrowly passed its lab check on crystals. r²SCAN (or PBEsol, for three with moments) was off by a factor of 1.32 on average, where our limit for passing is 1.35, against the measured residual resistivities of 21 crystals with 2 to 26% of vacancies or solutes. It gave 0.6 to 1.3 times the measured value, but 3.5 times for one nitride whose perfect crystal is unstable. It put in the right order all ten pairs that differ only in amount, and whose measured values differ by over 20%. None had interstitials or exchanged atoms, and none was of NiAl, TiN, Ru, Mo, Rh or Ir.", "results": {"r²SCAN": {"the residual resistivity, in µΩ·cm": 45.3, "the same from each cell alone, µΩ·cm": [42.5, 44.8, 48.7], "the same from η of 0.2 to 0.6 eV, µΩ·cm": 49.7, "the same for the perfect crystal, which should give zero, µΩ·cm": 1.5, "states at the Fermi level, per eV and atom": 0.3, "the perfect crystal's states there": 0.26}, "PBEsol": {"the residual resistivity, in µΩ·cm": 45.7, "the same from each cell alone, µΩ·cm": [41.7, 42.2, 53.1], "the same from η of 0.2 to 0.6 eV, µΩ·cm": 49.6, "the same for the perfect crystal, which should give zero, µΩ·cm": 0.9, "states at the Fermi level, per eV and atom": 0.33, "the perfect crystal's states there": 0.31}, "LDA": {"the residual resistivity, in µΩ·cm": 44.7, "the same from each cell alone, µΩ·cm": [40.6, 40.8, 52.7], "the same from η of 0.2 to 0.6 eV, µΩ·cm": 48.6, "the same for the perfect crystal, which should give zero, µΩ·cm": 0.8, "states at the Fermi level, per eV and atom": 0.33, "the perfect crystal's states there": 0.31}}, "the methods' range, as % of their mean": 2, "the resistivity over the number of defects for each 100 of all the sites, µΩ·cm": {"r²SCAN": 3.8, "PBEsol": 3.8, "LDA": 3.7}, "each element's rough share of the states at the Fermi level within the atoms' spheres, in r²SCAN, %": {"Ni": 63, "Si": 27, "P": 10}, "the relaxed cells, in PBEsol": {"density, g/cm³": 4.87, "the perfect crystal's density, g/cm³": 4.87, "swelling over the perfect crystal with as many sites, % by volume (unsure by 0.5 points or more)": 1.0, "the largest principal strain of any cell against the perfect crystal, at equal volumes, % (unsure by up to 2 points)": 0.5, "rms move of the atoms from their sites, Å": 0.04, "shortest and typical distance from an atom of the first element to the nearest of the second, Å": {"P–P": [2.69, 2.85], "P–Ni": [2.29, 2.32], "P–Si": [2.6, 2.69], "Ni–Ni": [3.73, 3.78], "Ni–Si": [2.3, 2.32], "Si–Si": [2.62, 2.66]}}, "the first cell": {"vectors, Å": [[5.41, -8.138, 8.132], [-10.822, -8.138, -2.709], [8.07, -8.098, -10.772]], "atoms, Å": [["Si", 1.3, -14.89, -9.46], ["Si", 4.03, -12.13, -6.7], ["Si", 3.99, -12.23, -9.4], ["Si", 6.69, -9.48, -6.78], ["Si", 6.78, -9.44, -9.41], ["Si", -1.4, -14.91, -9.42], ["Si", 1.31, -17.6, -6.72], ["Si", 4.01, -14.85, -3.95], ["Si", 6.74, -12.2, -4.0], ["Si", 6.76, -12.18, -6.66], ["Si", -1.36, -17.61, -6.73], ["Si", 6.74, -14.92, -1.28], ["Si", 6.68, -14.91, -3.96], ["Si", 9.48, -12.21, -1.33], ["Si", 9.41, -12.14, -4.01], ["Si", 1.32, -17.6, -4.07], ["Si", 6.7, -17.61, -1.3], ["Si", 4.02, -6.76, -6.74], ["Si", 9.45, -14.85, -1.3], ["Si", 1.28, -20.34, -1.33], ["Si", 1.33, -20.33, -4.0], ["Si", 4.07, -17.58, -1.25], ["Si", 1.34, -9.46, -6.71], ["Si", -1.42, -14.9, -6.76], ["Si", 1.33, -12.14, -6.78], ["Si", 3.99, -9.47, -4.02], ["Si", 4.04, -9.46, -6.69], ["Si", -4.1, -14.87, -6.76], ["Si", -4.1, -14.91, -9.44], ["Si", -1.37, -12.16, -6.71], ["Si", 1.34, -14.95, -3.99], ["Si", 4.06, -12.19, -4.04], ["Si", 6.69, -9.42, -1.3], ["Si", -1.39, -14.84, -4.06], ["Si", 4.04, -14.9, 1.41], ["Si", 4.05, -14.94, -1.28], ["Si", 6.72, -12.23, 1.43], ["Si", -1.39, -17.64, -1.28], ["Si", 1.38, -14.86, -1.32], ["Si", 6.74, -14.89, 1.41], ["Si", -6.8, -12.19, -6.78], ["Si", 9.44, -12.17, 1.38], ["Si", -4.07, -9.48, -6.72], ["Si", -4.1, -12.18, -6.76], ["Si", -1.36, -9.45, -4.03], ["Si", -1.38, -9.49, -6.73], ["Si", 1.34, -6.76, -4.0], ["Si", -1.4, -12.19, -4.04], ["Si", 1.32, -9.48, -1.33], ["Si", 1.32, -9.44, -4.02], ["Si", 4.03, -6.78, -1.33], ["Si", 4.02, -6.75, -4.04], ["Si", -4.05, -12.17, -4.09], ["Si", 1.37, -12.17, 1.39], ["Si", 1.31, -12.19, -1.28], ["Si", 4.0, -9.49, 1.34], ["Si", 4.03, -9.46, -1.35], ["Si", -4.08, -14.89, -4.07], ["Si", -1.33, -12.14, -1.37], ["Si", 1.35, -14.9, 1.37], ["Si", 4.02, -12.23, 4.11], ["Si", 4.05, -12.2, 1.44], ["Si", 6.77, -9.48, 4.12], ["Si", -1.37, -14.94, 1.37], ["Si", 1.32, -4.05, -4.02], ["Si", -6.76, -9.44, -4.05], ["Si", -1.37, -17.61, 1.36], ["Si", -4.08, -6.76, -4.09], ["Si", -4.08, -9.47, -4.05], ["Si", -1.33, -6.74, -1.31], ["Si", -1.38, -6.79, -4.02], ["Si", 1.29, -4.04, -1.37], ["Si", -1.37, -9.44, 1.37], ["Si", -1.37, -9.48, -1.33], ["Si", 1.32, -6.8, 1.37], ["Si", 1.33, -6.74, -1.31], ["Si", -6.77, -12.18, -1.32], ["Si", -4.06, -9.46, -1.35], ["Si", 1.31, -9.49, 4.09], ["Si", 1.34, -9.48, 1.39], ["Si", 4.05, -6.76, 4.03], ["Si", 4.03, -6.79, 1.34], ["Si", -4.09, -12.21, 1.38], ["Si", -1.34, -14.9, 4.06], ["Si", -4.07, -4.03, -1.34], ["Si", 1.33, -12.21, 4.08], ["Si", 4.04, -9.51, 6.84], ["Si", -4.04, -14.91, 4.06], ["Si", -4.07, -14.92, 1.37], ["Si", -1.35, -12.21, 4.09], ["Si", -9.47, -9.5, -4.08], ["Si", -6.81, -6.8, -1.35], ["Si", -6.76, -9.5, -1.36], ["Si", 4.01, -14.86, -9.39], ["Si", -1.38, -4.06, -1.36], ["Si", -9.45, -9.49, -1.4], ["Si", -4.05, -9.48, 1.36], ["Si", 6.74, -14.9, -6.67], ["Si", -1.36, -6.79, 1.38], ["Si", 9.43, -12.24, -6.66], ["Si", 1.36, -17.58, -9.42], ["Si", -4.02, -12.22, 4.05], ["Si", 6.74, -17.61, -3.98], ["Si", -1.37, -9.51, 4.08], ["Si", 1.36, -6.79, 4.05], ["Si", -6.76, -12.21, 1.31], ["Si", 4.02, -17.63, -6.75], ["Si", 6.71, -20.32, -4.0], ["Si", 9.43, -17.63, -4.02], ["Si", 12.14, -14.88, -1.29], ["Si", 4.01, -20.35, -4.04], ["Si", -1.39, -14.9, -12.13], ["Si", 1.35, -12.17, -9.44], ["P", 4.07, -14.9, -6.69], ["P", -1.39, -17.62, -9.43], ["P", 1.25, -14.86, -6.72], ["P", 4.01, -17.64, -4.01], ["P", -1.4, -12.19, -9.44], ["P", 1.33, -12.19, -4.04], ["P", 3.98, -12.17, -1.31], ["P", 6.74, -9.47, -3.99], ["P", 1.33, -17.64, -1.32], ["P", 6.79, -12.17, -1.29], ["P", -1.38, -17.57, -4.01], ["P", -1.31, -14.9, -1.34], ["P", -4.15, -14.9, -1.34], ["P", 6.75, -9.54, 1.37], ["P", -4.05, -12.15, -1.36], ["P", -6.76, -12.19, -4.06], ["P", -1.37, -12.21, 1.34], ["P", 4.05, -9.48, 4.06], ["P", -4.07, -6.78, -1.35], ["P", 6.66, -12.17, -9.37], ["P", 1.43, -4.06, 1.34], ["P", 9.4, -14.91, -3.99], ["P", 1.31, -20.26, -6.74], ["P", 4.02, -9.44, -9.43], ["P", 12.2, -14.95, -4.01], ["Ni", -0.05, -16.27, -10.78], ["Ni", 2.65, -13.54, -10.8], ["Ni", 5.35, -10.82, -10.73], ["Ni", -0.02, -18.94, -8.11], ["Ni", 2.67, -16.22, -8.06], ["Ni", 5.38, -13.53, -8.01], ["Ni", 8.11, -10.84, -8.06], ["Ni", 2.68, -18.98, -5.39], ["Ni", 5.36, -16.26, -5.33], ["Ni", 8.06, -13.58, -5.31], ["Ni", 5.37, -18.98, -2.65], ["Ni", 8.07, -16.26, -2.64], ["Ni", 10.81, -13.53, -2.68], ["Ni", -2.75, -13.56, -10.77], ["Ni", -2.77, -16.27, -8.09], ["Ni", -0.04, -13.52, -8.1], ["Ni", 2.69, -10.78, -8.09], ["Ni", 5.36, -8.09, -8.09], ["Ni", -0.06, -16.23, -5.39], ["Ni", 2.67, -13.53, -5.39], ["Ni", 5.4, -10.81, -5.34], ["Ni", -0.04, -18.97, -2.7], ["Ni", 2.7, -16.28, -2.63], ["Ni", 5.39, -13.53, -2.61], ["Ni", 8.1, -10.8, -2.64], ["Ni", 5.41, -16.25, 0.1], ["Ni", 8.1, -13.54, 0.07], ["Ni", -5.46, -13.54, -8.11], ["Ni", -2.74, -10.84, -8.08], ["Ni", -2.74, -13.53, -5.43], ["Ni", -0.02, -10.81, -5.37], ["Ni", 2.67, -8.1, -5.37], ["Ni", -2.73, -16.23, -2.67], ["Ni", 0.01, -13.52, -2.7], ["Ni", 2.65, -10.84, -2.68], ["Ni", 5.36, -8.09, -2.71], ["Ni", 0.03, -16.26, 0.03], ["Ni", 2.71, -13.54, 0.06], ["Ni", 5.36, -10.85, 0.04], ["Ni", 5.39, -13.58, 2.79], ["Ni", 8.07, -10.86, 2.76], ["Ni", -5.44, -10.82, -5.42], ["Ni", -2.72, -8.12, -5.4], ["Ni", -5.43, -13.53, -2.71], ["Ni", -2.71, -10.79, -2.72], ["Ni", -0.01, -8.11, -2.66], ["Ni", 2.68, -5.41, -2.68], ["Ni", -2.72, -13.55, -0.01], ["Ni", -0.01, -10.81, 0.05], ["Ni", 2.66, -8.13, 0.0], ["Ni", -2.7, -16.26, 2.74], ["Ni", -0.01, -13.55, 2.7], ["Ni", 2.68, -10.84, 2.76], ["Ni", 5.39, -8.15, 2.71], ["Ni", 5.36, -10.83, 5.43], ["Ni", -8.1, -10.83, -2.74], ["Ni", -5.42, -8.1, -2.7], ["Ni", -2.73, -5.43, -2.69], ["Ni", -5.4, -10.83, 0.01], ["Ni", -2.71, -8.12, 0.01], ["Ni", -0.01, -5.4, 0.03], ["Ni", -5.42, -13.56, 2.71], ["Ni", -2.69, -10.86, 2.69], ["Ni", -0.02, -8.15, 2.73], ["Ni", 2.7, -5.45, 2.68], ["Ni", -2.7, -13.59, 5.41], ["Ni", -0.02, -10.86, 5.42], ["Ni", 2.7, -8.16, 5.41], ["Ni", -10.78, -8.13, -2.72]]}, "run_times": ["relaxations with the learned potential PET-MAD, and not DFT, 4 runs (207 atoms): 49 to 57 s each on 4 vCPUs (AMD EPYC).", "PBEsol test for moments, in VASP, 4 runs (207 atoms): 1,327 to 2,253 s each on 32 vCPUs (AMD EPYC, Intel Xeon).", "PBEsol relaxation, in VASP, 4 runs (207 atoms): 783 to 3,745 s each on 32 vCPUs (AMD EPYC).", "r²SCAN single point with optical matrix elements, in VASP, 6 runs (207 atoms): 1,593 to 4,323 s each on 32 vCPUs (AMD EPYC).", "PBEsol single point with optical matrix elements, in VASP, 6 runs (207 atoms): 1,227 to 1,651 s each on 32 vCPUs (AMD EPYC, Intel Xeon).", "LDA single point with optical matrix elements, in VASP, 6 runs (207 atoms): 1,118 to 2,445 s each on 32 vCPUs (AMD EPYC, Intel Xeon)."]}